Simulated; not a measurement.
{"formula": "V2Pt9Al", "space_group": "P4/mmm", "property": "orbital make-up of the electronic states", "method": {"name": "r²SCAN, with Löwdin's projections of the states", "program": "our DFT code", "known_error": "In our tests on 61 crystals, our DFT code and VASP agreed within 0.05 eV on a centre and 1 point on a share nine times in ten, but another choice of orbitals often changes a share by 10 to 60% of itself, and typically moves a centre by 0.1 eV, or by 0.3 for an early metal's d and 0.7 for a metal's p."}, "notes": ["Our DFT code projects the states on free atoms' orbitals, made orthogonal by Löwdin's method, and our own script averages over energy, so counts and shares are approximate.", "A shell's centre is the mean energy of the middle 80% of its filled states, over all its element's atoms, and its marks are the means around their 10% and 90% points. Its count includes its share of the bonds, so a formally empty shell has one too.", "Energies are from the Fermi level, and states are counted down to −12 eV, or −17 for V 3d and Al 3p. A shell may have gaps between its marks, so its centre is a mean and needn't be a level. Weight in a distant band can pull a mark far out, and the centre too.", "Densities of states are of both spins, and are converged to about 5%, except beside narrow peaks and in dips. Those at the Fermi level are averaged over about 0.1 eV, so beside a steep edge they take in its tail.", "The rest of the states lies in shells that aren't named, such as most elements' outer s, or in no orbital, as between the atoms. Most metals' empty p shells aren't projected on, so their neighbours' counts and shares take in part of that weight.", "These states are calculated without spin–orbit coupling, which would split Pt 5d.", "The remaining notes are on the crystal's structure and ground state.", "r²SCAN can give a metal moments that are too large, or that the real one lacks, and can choose the wrong order."], "structure": {"cell": {"a": 3.886, "c": 11.737}, "sites": [["V", "2g", 0, 0, 0.3303], ["Pt", "1c", 0.5, 0.5, 0], ["Pt", "2e", 0, 0.5, 0.5], ["Pt", "2h", 0.5, 0.5, 0.3337], ["Pt", "4i", 0, 0.5, 0.1683], ["Al", "1a", 0, 0, 0]], "relaxed_in": "r²SCAN", "starting_structure": "a calculated one from the Alexandria database"}, "values": {"filled_shells": {"V 3d": {"electrons_per_atom": 3.7, "centre_eV": -2.44, "lower_mark_eV": -5.8, "upper_mark_eV": -0.4}, "Pt 5d": {"electrons_per_atom": 8.9, "centre_eV": -3.88, "lower_mark_eV": -6.4, "upper_mark_eV": -1.3}, "Al 3p": {"electrons_per_atom": 2.1, "centre_eV": -5.15, "lower_mark_eV": -8.2, "upper_mark_eV": -1.6}}, "states_at_the_fermi_level_per_eV_per_atom": 0.61, "mean_states_per_eV_per_atom_in_ranges_from_the_fermi_level": {"−1.5 to 0 eV": 0.76, "−0.3 to 0 eV": 0.7, "0 to 0.3 eV": 0.67, "0 to 1.5 eV": 0.75}, "shares_at_the_fermi_level_percent": {"Pt 5d": 74, "V 3d": 21, "Al 3p": 1, "the rest": 4}, "states_at_the_fermi_level_per_eV_per_atom_of_its_element": {"V 3d": 0.77, "Pt 5d": 0.6, "Al 3p": 0.075}}, "ground_state": {"method": "r²SCAN", "program": "our DFT code", "energy_above_hull_meV_per_atom": 3, "magnetic_order": "antiferromagnetic"}, "notes_on_the_results": {"notes": ["Within 1.5 eV of the Fermi level the density of states, per eV and atom and averaged over about 0.1 eV, is highest (1.17) at +0.65 eV. It stays above half of that from −0.78 to +0.83 eV. Within 1.5 eV of the Fermi level it is lowest (0.45) at +0.95 eV."]}, "run_times": {"this_property": ["Our DFT code, r²SCAN single point with density of states (24 atoms, 243 k-points, 867-point k-mesh for the density of states, spin-polarised): 2.5 min on 16 vCPUs (AMD EPYC)."]}}